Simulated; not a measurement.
{"formula": "Zn2VO4", "space_group": "P4_122", "property": "magnetic ground state among collinear orders", "method": {"name": "r²SCAN+U (U = 1 eV on V)", "program": "dft", "known_error": "On oxides and halides with a U in our tests, it told rightly whether a magnet has a net moment or is an antiferromagnet in 158 of 184, missed measured ordered moments by 0.3 μB on average, and gave an order to 10 of 11 that really have none. Its competing phases and elements may have used one too. Put on one zero, their energies agreed within 0.13 meV per atom in nine of ten, but about one magnetic run in fifty ended in another state."}, "notes": ["The moments are spins alone, and a site's is that within a sphere whose radius is about 0.4 of its atom's shortest bond.", "A U can give moments to a compound with one d electron that really has none, as it does the metal SrVO₃, and VO₂, whose ions really pair."], "caution": "Some of these results are doubtful; see the notes after them.", "values": {"magnetic_order": "antiferromagnetic", "kind_of_order_is_decided_in_this_method": true, "net_moment_μB_per_formula_unit": 0.0, "site_moments_μB": {"V": [0.81, -0.81]}, "list_of_orders": [{"order": "the ground state's order (spins opposed in half of the V–V pairs at 3.00 Å, all at 5.09 Å and half at 5.12 Å)", "energy_meV_per_magnetic_atom": -1.5}, {"order": "spins opposed in none of the V–V pairs at 3.00 Å, all at 5.09 Å and all at 5.12 Å", "energy_meV_per_magnetic_atom": -1.1}, {"order": "spins opposed in half of the V–V pairs at 3.00 Å, half at 5.09 Å and half at 5.12 Å", "energy_meV_per_magnetic_atom": -0.5}, {"order": "spins opposed in all of the V–V pairs at 3.00 Å, all at 5.09 Å and none at 5.12 Å", "energy_meV_per_magnetic_atom": -0.2}, {"order": "parallel spins", "energy_meV_per_magnetic_atom": 0}]}, "structure": {"cell": {"a": 5.943, "c": 8.365}, "sites": [["Zn", "4a", 0, 0.2468, 0], ["Zn", "4c", 0.2524, 0.2524, 0.375], ["V", "4b", 0.5, 0.2437, 0], ["O", "8d", 0.0264, 0.269, 0.7501], ["O", "8d", 0.2695, 0.486, 0.9828]], "relaxed_in": "r²SCAN+U (U = 1 eV on V)", "starting_structure": "a calculated one from the Alexandria database"}, "ground_state": {"method": "r²SCAN+U", "program": "dft", "energy_above_hull_meV_per_atom": 19}, "notes_on_the_results": {"notes": ["By their coarse meshes of k-points, the list's energies can be several meV off.", "Spins are opposed in half of the V–V pairs at 3.00 Å. The spins form alternating (110) layers, 2.2 Å apart.", "This is the lowest state found from eight collinear starts. The list's distances and energies, per V, are from rougher runs with fewer k-points, on the structure relaxed from parallel spins. With the full k-points, and relaxed only where that promised a gain, this state lies 1.5 meV per V below parallel spins. Relaxing this order promised next to no gain, so its structure is the one to which the parallel start relaxed. The list leaves out further states, from +0.4 up.", "The electrons with a U may settle in several states, and this is the lowest that a search found in this cell."]}}